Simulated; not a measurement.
{"formula": "HfS", "space_group": "P-6m2", "property": "electric field gradients and quadrupole couplings", "method": {"name": "r²SCAN", "program": "dft", "known_error": "In our tests on 74 crystals, 83 quadrupole couplings of various elements lay typically 10% from the measured ones, and within 25% four times in five, though small ones can be far off."}, "notes": ["The gradients are for atoms at rest. Vzz is the tensor's principal value of largest size. A coupling is the size of eQVzz/h, for the isotope's tabulated quadrupole moment Q (Stone, IAEA, INDC(NDS)-0833, 2021).", "Spin–orbit coupling is left out, which can move the gradients at and beside Hf. In our tests it moved some heavy elements' by next to nothing, and Bi's in Bi₂Se₃ by over half."], "caution": "Some of these results are doubtful; see the notes after them.", "values": {"sites": {"Hf": {"Vzz_1e21_V_per_m2": 5.31, "asymmetry": 0.0, "isotope": "177Hf", "quadrupole_coupling_size_MHz": 433, "highest_NQR_line_MHz": 92.8}, "S": {"Vzz_1e21_V_per_m2": 1.58, "asymmetry": 0.0, "Vzz_axis": "along c", "isotope": "33S", "quadrupole_coupling_size_MHz": 2.66, "highest_NQR_line_MHz": 1.33}}}, "structure": {"cell": {"a": 3.393, "c": 3.435}, "sites": [["Hf", "1a", 0, 0, 0], ["S", "1d", "1/3", "2/3", 0.5]], "relaxed_in": "r²SCAN", "starting_structure": "a calculated one from the Materials Project"}, "ground_state": {"method": "r²SCAN", "program": "dft", "energy_above_hull_meV_per_atom": 0, "magnetic_order": "none"}, "notes_on_the_results": {"notes": ["By Löwdin's projections, S's p orbital along the axis of Vzz holds 1.50 electrons, and the two across it 1.52 each on average. These counts move charge from anions to cations, so they compare only between sites with like neighbours, and to about 0.03 electron. In our tests an imbalance of under 0.2 electron followed the gradient poorly.", "At Hf, a coarser mesh of k-points may change the gradient by up to a quarter, or by 0.04 × 10²¹ V/m² where it is small."]}, "run_times": {"this_property": ["r²SCAN single point with electric field gradients, 2 runs (2 atoms): 18 s (24×24×24 k-mesh) and 40 s (33×33×33 k-mesh) on 4 vCPUs (AMD EPYC).", "r²SCAN single point (2 atoms, 7,600 k-points): 16 s on 4 vCPUs (AMD EPYC).", "Together these used 4.9 vCPU-minutes."]}}